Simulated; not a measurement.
{"formula": "AlN", "crystal": "AlN", "space_group": "P6_3mc", "property": "how much a point defect lowers the lattice thermal conductivity", "of": {"defect": "a vacancy on Al's site", "site": "2b (0.3333, 0.6667, 0.0017)", "charge": -3, "unpaired_electrons": 0, "masses_amu": {"Al": 27.0}, "1e20_per_cm3_as_percent_of_the_atoms": 0.1}, "series": ["Defects on Al's site in AlN, at a charge of −3, as scatterers of heat", "A vacancy on Al's site in AlN, at each charge, as a scatterer of heat", "A vacancy on Al's site in different crystals, at a charge of −3, as a scatterer of heat"], "method": {"programs": "VASP 6.6.1 for the forces, phono3py 4.13 for three-phonon scattering and the Boltzmann equation, FourPhonon 1.3 for four-phonon scattering, and our own scripts for the sum over the three lowest branches, isotope scattering (by Tamura's formula), relaxations, force constants and T-matrix", "steps": ["The defect was relaxed in r²SCAN from only 3 starting structures, which ended within 0.01 eV of each other, and the lowest was kept, so a lower structure may have been missed. Its charge and spin were chosen to give a closed shell, and we haven't checked that this charge is the stable one at any Fermi level.", "It was relaxed in r²SCAN in supercells of 72 and 192 sites, and from r²SCAN's structure in HSE06 and in PBEsol in 72, each at that method's own lattice constants, in a uniform background charge. Since one k-point can distort a defect in the small supercell, r²SCAN relaxed it there with 3 symmetric ones, and the force that one alone then leaves was taken out of the other two methods' relaxations. Its distances and stretching constants are given for the large supercell in r²SCAN, and for the small one in the other two.", "In each of those, force constants were calculated for the first neighbours of the vacant site, and for any far-moved or spin-bearing atoms and their neighbours, by moves of ±0.02 Å, with symmetry used for equivalent atoms. In r²SCAN's small supercell that was done for the nearest 17 atoms, out to about the second neighbours, and every method takes the outer ones' part from there. In r²SCAN's large supercell it was also done for 2 atoms at the ends of the bonds beyond those that the strain weakens most, and every method takes their part from there. HSE06 and PBEsol take the change from the small supercell to the large one from r²SCAN. Further out, to about 9 Å, the change in the force constants comes from the defect's strain and the pure crystal's third-order constants.", "Each phonon's rate of scattering is the T-matrix's, which holds to all orders for one defect in an endless crystal (after Mingo and others, 2010). It's averaged over the defect's orientations, multiplied by the concentration, and added to the phonon's other rates. A rate that is given for a frequency is a weighted mean over the phonons within about 12% of it, each scaled to it as the fourth power (or within about 20% and as the square, for the pure crystal's). So near a sharp resonance it can be far from the rate at that very frequency. Mass and bonds interfere, so their separate parts don't add up to the whole. A resonance here is a frequency at which one scattering channel's phase shift rises through an odd multiple of π/2, where that channel scatters as strongly as it can. It may be sharp or very broad, and is counted only if the shift goes on by at least 0.1π before it falls back. The shifts are found with the crystal's spectrum smoothed over about 0.2% of its highest frequency, so a resonance that needs a sharper feature of that spectrum, such as a flat band's edge, isn't counted. In 200 tests on coarser grids of frequencies and wavevectors, 96% gave the same result within 3%. In the others the lowest resonance moved by up to 60%, or was found on only one grid.", "The pure crystal was relaxed in each method, at 0 K and with no thermal expansion. HSE06's was relaxed in r²SCAN with the hybrid's change in the forces and stress added, as found in a supercell of 72 atoms.", "Its harmonic force constants come from moving each atom by ±0.02 Å, in r²SCAN in a supercell of 192 atoms. HSE06's and PBEsol's are those, plus the method's own difference from r²SCAN in 72 atoms. Each supercell has one k-point, away from Γ, and a cutoff of 420 eV. The dipoles' long-range part has VASP's Born charges in PBEsol, and the electronic permittivity in r²SCAN from our DFT code. It's multiplied by 1.01 in HSE06 and 0.92 in PBEsol, as fitted to their distant force constants.", "Its third- and fourth-order constants were fitted to the forces in small, randomly shaken supercells, in r²SCAN and in PBEsol. HSE06 has no fit of its own. It takes r²SCAN's, with the third order multiplied by 0.99, the ratio of the two methods' cubic forces in one shaken supercell.", "The conductivity is the lattice's alone, with three-phonon, four-phonon and natural isotope scattering, and is a mean over directions unless one is named. Relaxation times were summed over a mesh of 10,625 wavevectors, except in the three lowest branches, which our own script summed over 6,000 distinct ones that crowd towards Γ. There the three- and four-phonon rates are interpolated, with the three-phonon ones near Γ calculated on meshes two and four times as fine. For longer waves than were calculated, both are taken to fall as the square of the frequency. What the full solution of the Boltzmann equation adds to the relaxation times' result was taken from a mesh of 2,025 wavevectors, and the tunnelling between branches was added."], "known_error": "This method missed our pass mark against measurements at 300 K. For 11 impurities that give few free carriers, r²SCAN's added thermal resistivity is typically off by a factor of 1.6, either way, where the mark was 1.5. The worst three are off by 2.5 to 3, and the conductivity itself typically by 22%. Of 21 pairs of their samples that differ clearly, 15 are in the right order. A twelfth impurity gave no result. It's much worse for dopants that give free carriers. For five in Si, 3C-SiC and GaN, the measured added resistivity is typically four times r²SCAN's, and can be far more, probably because the carriers' own scattering is left out. So these values aren't those of a crystal with that many free carriers. The change in the force constants is cut off beyond the nearest atoms, in every method alike. Against r²SCAN's own forces for a frozen sound wave, on ten dopants, that put the bonds' part of the scattering off by about 10% in the middle of the acoustic band, and by a typical factor of 1.5 (2.7 at worst) at the lowest frequencies tested, either way. Against published calculations of 12 defects, r²SCAN's added resistivity is within 40% for nine. For three shallow dopants it's about two to four times smaller than theirs, which we haven't explained."}, "results": {"r²SCAN": {"mean_conductivity_at_300_K_without_free_carriers_W_per_m_K": {"pure": 339, "1e17 per cm³": 338, "1e18 per cm³": 331, "1e19 per cm³": 276, "1e20 per cm³": 136, "1e21 per cm³": 41.2}, "defects_per_cm3_that_lower_it_by": {"a tenth": 4.6e+18, "half": 5.9e+19}, "with_1e20_defects_per_cm3": {"fall_at_300_K_percent": 60, "added_thermal_resistivity_at_300_K_m_K_per_kW": 4.4, "other_conductivities_W_per_m_K": {"across c, at 300 K": {"pure": 347, "with_defects": 139}, "along c, at 300 K": {"pure": 324, "with_defects": 130}, "at 200 K": {"pure": 724, "with_defects": 191}, "at 400 K": {"pure": 219, "with_defects": 108}, "at 600 K": {"pure": 129, "with_defects": 78.1}, "with boundaries that limit free paths to 20 nm, at 300 K": {"pure": 36.8, "with_defects": 25.7}, "with boundaries that limit free paths to 100 nm, at 300 K": {"pure": 103, "with_defects": 49.5}, "with boundaries that limit free paths to 1000 nm, at 300 K": {"pure": 227, "with_defects": 83.6}}, "below_which_half_of_the_heat_is_carried_by_relaxation_times_at_300_K": {"frequency_THz": {"pure": 5.4}, "free_path_nm": {"pure": 280}}, "mean_scattering_rates_of_phonons_at_300_K_per_ns": {"2 THz": {"by_the_defects": 1.3, "in_the_pure_crystal": 3.2}, "3 THz": {"by_the_defects": 6.9, "in_the_pure_crystal": 7.0}, "4 THz": {"by_the_defects": 44, "in_the_pure_crystal": 13}, "6 THz": {"by_the_defects": 140, "in_the_pure_crystal": 32}, "8 THz": {"by_the_defects": 170, "in_the_pure_crystal": 63}, "12 THz": {"by_the_defects": 130, "in_the_pure_crystal": 150}}}, "lowest_resonance": {"frequency_THz": 4.4}, "the_neighbours_of_the_empty_site": [{"to": "3 N", "distance_Å": 2.08}, {"to": "1 N", "distance_Å": 2.35}], "Al's_neighbours_in_the_pure_crystal": [{"to": "3 N", "distance_Å": 1.89, "stretching_constant_eV_per_Å2": 9.0}, {"to": "1 N", "distance_Å": 1.9, "stretching_constant_eV_per_Å2": 8.2}]}, "HSE06": {"mean_conductivity_at_300_K_without_free_carriers_W_per_m_K": {"pure": 334, "1e17 per cm³": 333, "1e18 per cm³": 326, "1e19 per cm³": 272, "1e20 per cm³": 133, "1e21 per cm³": 40.2}, "defects_per_cm3_that_lower_it_by": {"a tenth": 4.5e+18, "half": 5.8e+19}, "with_1e20_defects_per_cm3": {"fall_at_300_K_percent": 60, "added_thermal_resistivity_at_300_K_m_K_per_kW": 4.5, "other_conductivities_W_per_m_K": {"across c, at 300 K": {"pure": 342, "with_defects": 136}, "along c, at 300 K": {"pure": 320, "with_defects": 128}, "at 200 K": {"pure": 712, "with_defects": 186}, "at 400 K": {"pure": 216, "with_defects": 106}, "at 600 K": {"pure": 127, "with_defects": 77.0}, "with boundaries that limit free paths to 20 nm, at 300 K": {"pure": 36.8, "with_defects": 25.6}, "with boundaries that limit free paths to 100 nm, at 300 K": {"pure": 102, "with_defects": 49.2}, "with boundaries that limit free paths to 1000 nm, at 300 K": {"pure": 224, "with_defects": 82.3}}, "below_which_half_of_the_heat_is_carried_by_relaxation_times_at_300_K": {"frequency_THz": {"pure": 5.3}, "free_path_nm": {"pure": 280}}, "mean_scattering_rates_of_phonons_at_300_K_per_ns": {"2 THz": {"by_the_defects": 1.4, "in_the_pure_crystal": 3.3}, "3 THz": {"by_the_defects": 7.8, "in_the_pure_crystal": 7.1}, "4 THz": {"by_the_defects": 78, "in_the_pure_crystal": 14}, "6 THz": {"by_the_defects": 150, "in_the_pure_crystal": 32}, "8 THz": {"by_the_defects": 170, "in_the_pure_crystal": 65}, "12 THz": {"by_the_defects": 140, "in_the_pure_crystal": 150}}}, "lowest_resonance": {"frequency_THz": 4.1}, "the_neighbours_of_the_empty_site": [{"to": "3 N", "distance_Å": 2.07}, {"to": "1 N", "distance_Å": 2.23}], "Al's_neighbours_in_the_pure_crystal": [{"to": "3 N", "distance_Å": 1.89, "stretching_constant_eV_per_Å2": 8.8}, {"to": "1 N", "distance_Å": 1.9, "stretching_constant_eV_per_Å2": 7.9}]}, "PBEsol": {"mean_conductivity_at_300_K_without_free_carriers_W_per_m_K": {"pure": 308, "1e17 per cm³": 307, "1e18 per cm³": 300, "1e19 per cm³": 248, "1e20 per cm³": 118, "1e21 per cm³": 35.2}, "defects_per_cm3_that_lower_it_by": {"a tenth": 4.2e+18, "half": 5.4e+19}, "with_1e20_defects_per_cm3": {"fall_at_300_K_percent": 62, "added_thermal_resistivity_at_300_K_m_K_per_kW": 5.2, "other_conductivities_W_per_m_K": {"across c, at 300 K": {"pure": 314, "with_defects": 120}, "along c, at 300 K": {"pure": 297, "with_defects": 115}, "at 200 K": {"pure": 644, "with_defects": 160}, "at 400 K": {"pure": 201, "with_defects": 95.3}, "at 600 K": {"pure": 118, "with_defects": 69.9}, "with boundaries that limit free paths to 20 nm, at 300 K": {"pure": 35.5, "with_defects": 24.6}, "with boundaries that limit free paths to 100 nm, at 300 K": {"pure": 97.6, "with_defects": 46.5}, "with boundaries that limit free paths to 1000 nm, at 300 K": {"pure": 211, "with_defects": 76.1}}, "below_which_half_of_the_heat_is_carried_by_relaxation_times_at_300_K": {"frequency_THz": {"pure": 5.2}, "free_path_nm": {"pure": 260}}, "mean_scattering_rates_of_phonons_at_300_K_per_ns": {"2 THz": {"by_the_defects": 1.8, "in_the_pure_crystal": 3.7}, "3 THz": {"by_the_defects": 32, "in_the_pure_crystal": 7.8}, "4 THz": {"by_the_defects": 27, "in_the_pure_crystal": 15}, "6 THz": {"by_the_defects": 190, "in_the_pure_crystal": 36}, "8 THz": {"by_the_defects": 180, "in_the_pure_crystal": 70}, "12 THz": {"by_the_defects": 140, "in_the_pure_crystal": 180}}}, "lowest_resonance": {"frequency_THz": 3.3}, "the_neighbours_of_the_empty_site": [{"to": "3 N", "distance_Å": 2.06}, {"to": "1 N", "distance_Å": 2.23}], "Al's_neighbours_in_the_pure_crystal": [{"to": "3 N", "distance_Å": 1.89, "stretching_constant_eV_per_Å2": 8.8}, {"to": "1 N", "distance_Å": 1.9, "stretching_constant_eV_per_Å2": 7.9}]}}, "agreement": "At 300 K, 1e20 of these defects per cm³ lower the mean conductivity by 60% in r²SCAN, 60% in HSE06 and 62% in PBEsol. So the methods agree closely on the added resistivity, whose largest value is 1.18 times the smallest. The lowest resonance is at 4.4 THz in r²SCAN, 4.1 THz in HSE06 and 3.3 THz in PBEsol.", "structure": {"host": {"cell_in_Å": {"r²SCAN": {"a": 3.105, "c": 4.976}, "HSE06": {"a": 3.104, "c": 4.975}, "PBEsol": {"a": 3.113, "c": 4.982}}, "sites_in_r²SCAN": [["Al", "2b", 0.3333, 0.6667, 0.0017], ["N", "2b", 0.3333, 0.6667, 0.3833]], "starting_structure": "a measured one from the Crystallography Open Database"}, "nearby_atoms_in_r²SCAN_in_Å_from_the_empty_site_with_x_along_a_and_y_in_the_plane_of_a_and_b": [["N", 1.72, -0.99, -0.64], ["N", 0.0, 1.99, -0.64], ["N", -1.72, -0.99, -0.64], ["N", 0.0, 0.0, 2.35], ["Al", 1.54, -0.89, -2.42], ["Al", 0.0, 1.77, -2.42], ["Al", -1.54, -0.89, -2.42], ["Al", 1.55, -0.9, 2.46], ["Al", 0.0, 1.79, 2.46], ["Al", -1.55, -0.9, 2.46], ["Al", -1.52, 2.67, -0.01], ["Al", 1.55, -2.65, -0.01], ["Al", 3.07, -0.01, -0.01], ["Al", 1.52, 2.67, -0.01], ["Al", -3.07, -0.01, -0.01], ["Al", -1.55, -2.65, -0.01], ["N", 0.0, 0.0, -3.1]]}, "notes": {"on all the methods": ["These values are for this defect alone, spread at random, with no clusters or precipitates. The higher concentrations may be far more than the crystal can dissolve.", "A charged defect comes with free carriers or with other defects that balance its charge, and their own scattering is left out, as is any heat that carriers conduct. For a shallow dopant, the free carriers can scatter more than the dopant does.", "The charge's pull on the ions is included only within the supercell. In 16 tests in r²SCAN, carrying it on to 11 Å by Coulomb's law typically raised the added resistivity by about 10% (from −4 to +21%), so it's probably a little low here, unless other charges screen that pull. The rates at the lowest frequencies typically rose by half, and at most nearly threefold, while some others fell. In 56 more tests it moved the lowest resonance by over 10% in about a tenth, and at most by a factor of two.", "Spin–orbit coupling is left out.", "In r²SCAN, the added resistivity at 1e20 per cm³ changes by 1.9% without the finest mesh of wavevectors, by relaxation times, and by 0.57% if the second neighbours' own force constants come from the strain alone.", "The pure crystal's own force constants and scattering rates were calculated once beforehand, in 203 core-hours, which the runs below leave out.", "VASP prints its BRMIX warning once in a charged cell's first, rough run, since that starts from neutral atoms' density. That one is harmless."]}, "run_times": ["r²SCAN relaxation in VASP, 5 runs (71 to 191 atoms): 153 to 1,651 s each on 32 vCPUs (AMD EPYC, Intel Xeon).", "r²SCAN relaxation in VASP (71 atoms): 56 s on 16 vCPUs (AMD EPYC).", "r²SCAN force constants in VASP (71 atoms): 1,251 s on 16 vCPUs (AMD EPYC).", "the change in the force constants, and the supercell's stability, 5 runs: 2 to 3 s each on 4 vCPUs (AMD EPYC, Intel Xeon).", "r²SCAN force constants in VASP, 3 runs (191 atoms): 700 to 2,467 s each on 32 vCPUs (AMD EPYC, Intel Xeon).", "the T-matrix, and the Boltzmann equation in phono3py, 3 runs: 280 to 355 s each on 16 vCPUs (AMD EPYC).", "the scattering's phase shifts, for any resonances, 3 runs: 74 to 96 s each on 16 vCPUs (AMD EPYC).", "HSE06 relaxation in VASP (71 atoms): 332 s on 16 vCPUs (AMD EPYC).", "HSE06 force constants in VASP (71 atoms): 1,251 s on 16 vCPUs (Intel Xeon).", "PBEsol relaxation in VASP (71 atoms): 80 s on 16 vCPUs (AMD EPYC).", "PBEsol force constants in VASP (71 atoms): 323 s on 16 vCPUs (AMD EPYC)."]}